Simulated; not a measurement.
{"formula": "Y3CrAl3Sn2", "space_group": "P-62m", "property": "magnetic moments under pressure", "method": {"name": "r²SCAN, from cells of slightly less and more volume with the shape and atoms relaxed, at 0 K", "program": "dft", "known_error": "In our tests of r²SCAN on three strongly magnetic metals, the net moment's fall with pressure was within 12% of the measured one in two of them, but three times too small in YFe₂, and in 29 crystals whose d ln m/d ln V was 1 or more, another meta-GGA found no magnetic order in half, and typically differed by a factor of two in the rest."}, "notes": ["The values leave out spin–orbit coupling.", "The remaining notes are on the crystal's structure and ground state.", "r²SCAN puts the magnetic metals Cr, Fe and Co too low in energy beside many of their compounds, so one that has been made can seem unstable, most of all where that element is among its competing phases.", "r²SCAN can give a metal moments that are too large, or that the real one lacks, and can choose the wrong order."], "structure": {"cell": {"a": 7.252, "c": 4.399}, "sites": [["Y", "3f", 0.4002, 0, 0], ["Cr", "1a", 0, 0, 0], ["Al", "3g", 0.7744, 0, 0.5], ["Sn", "2d", "1/3", "2/3", 0.5]], "relaxed_in": "r²SCAN", "starting_structure": "a calculated one from the Alexandria database"}, "values": {"log_moment_slope_with_log_volume": 0.68, "hydrostatic_bulk_modulus_GPa": 75.5}, "ground_state": {"method": "r²SCAN", "program": "dft", "energy_above_hull_meV_per_atom": 55, "magnetic_order": "antiferromagnetic"}, "notes_on_the_results": {"notes": ["With 2% less and more volume (steps of 0.02 in ln V), and the shape and atoms relaxed, in the same magnetic order, the pressure changes by +1.58 and −1.44 GPa, which is a bulk modulus of 75.5 GPa. Each 1% of volume changes a by 0.38% and c by 0.25%.", "The integral of the spin density's size, which is 0.50 μB per atom, changes by −1.38% when squeezed and by +1.35% when stretched, so d ln m/d ln V is 0.68."]}, "run_times": {"this_property": ["r²SCAN relaxation in a fixed cell, 5 runs (18 atoms, 294 k-points, spin-polarised): from 20 s to 41 s (both of those: 2 steps) on 16 vCPUs, summing to 2.5 min."]}}